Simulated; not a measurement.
{"formula": "MgPtAu2", "space_group": "I-4m2", "property": "band gap", "method": {"name": "HSE06, without phonons or spin–orbit coupling", "program": "dft", "known_error": "In our tests HSE06 closed several narrow gaps, of up to 0.3 eV, and an optical one of 0.75 eV. A zero can also be false where the real crystal has a lower symmetry."}, "structure": {"cell": {"a": 4.038, "c": 8.112}, "sites": [["Mg", "2a", 0, 0, 0], ["Pt", "2c", 0, 0.5, 0.25], ["Au", "2b", 0, 0, 0.5], ["Au", "2d", 0, 0.5, 0.75]], "relaxed_in": "r²SCAN", "starting_structure": "a calculated one from the Alexandria database"}, "values": {"band_gap_eV": 0.0, "band_gap_with_spin_orbit_eV": null}, "ground_state": {"method": "r²SCAN", "program": "dft", "energy_above_hull_meV_per_atom": 45, "band_gap_eV": 0.0, "band_gap_with_spin_orbit_eV": 0.0, "magnetic_order": "none"}, "notes_on_the_results": {"notes": ["HSE06 with spin–orbit coupling wasn't run, since so plain a metal would have no gap with it either.", "The remaining notes are on the crystal's structure and ground state.", "The crystal lies 45 meV per atom above another structure of this formula, one from Alexandria in space group P4/mmm."]}, "run_times": {"this_property": ["HSE06 single point with band energies (4 atoms, 245 k-points, bands at 8 k-points): 15 s on 16 vCPUs (AMD EPYC)."]}}